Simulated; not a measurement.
{"formula": "CaNi2O(PO4)2", "space_group": "Pnma", "property": "electric field gradients and quadrupole couplings", "method": {"name": "r²SCAN+U (U = 2.4 eV on Ni)", "program": "our DFT code", "known_error": "In our tests on 74 crystals, none a known magnet or with a U, 83 quadrupole couplings lay typically 10% from the measured ones, but small ones can be far off, and in four salts with nearly degenerate d orbitals Fe's Mössbauer splittings were mostly 1.6 to 3 times too large."}, "notes": ["The gradients are for atoms at rest. Vzz is the tensor's principal value of largest size. A coupling is the size of eQVzz/h, for the isotope's tabulated quadrupole moment Q (Stone, IAEA, INDC(NDS)-0833, 2021). A site's number counts its element's sites in the structure's order.", "The gradients are those of the magnetic state, whose order, uneven filling of the orbitals or slight distortion can give a site a gradient or an asymmetry that the structure's symmetry forbids. Where it makes a site's atoms differ, the largest is given. An NQR line leaves out the hyperfine field of that order, which would split it.", "The remaining notes are on the crystal's structure and ground state.", "r²SCAN+U can choose the wrong magnetic order, or give one to a crystal that really has none."], "caution": "Some of these results are doubtful; see the notes after them.", "values": {"sites": {"Ca": {"Vzz_1e21_V_per_m2": 2.4, "asymmetry": 0.87, "isotope": "43Ca", "quadrupole_coupling_size_MHz": 2.37, "highest_NQR_line_MHz": 0.466}, "Ni1": {"Vzz_1e21_V_per_m2": -4.75, "asymmetry": 0.24, "isotope": "61Ni", "quadrupole_coupling_size_MHz": 18.6, "highest_NQR_line_MHz": 9.4}, "Ni2": {"Vzz_1e21_V_per_m2": 1.78, "asymmetry": 0.31, "isotope": "61Ni", "quadrupole_coupling_size_MHz": 6.97, "highest_NQR_line_MHz": 3.54}, "P1": {"Vzz_1e21_V_per_m2": 1.81, "asymmetry": 0.28}, "P2": {"Vzz_1e21_V_per_m2": -1.12, "asymmetry": 0.75}, "O1": {"Vzz_1e21_V_per_m2": 11.8, "asymmetry": 0.41, "Vzz_axis": "at 20° to its shortest bond (to P)", "isotope": "17O", "quadrupole_coupling_size_MHz": 7.3, "highest_NQR_line_MHz": 2.12}, "O2": {"Vzz_1e21_V_per_m2": -17.8, "asymmetry": 0.27, "Vzz_axis": "at 89° to its shortest bond (to Ni)", "isotope": "17O", "quadrupole_coupling_size_MHz": 11.0, "highest_NQR_line_MHz": 3.25}, "O3": {"Vzz_1e21_V_per_m2": -9.31, "asymmetry": 0.57, "Vzz_axis": "along b", "isotope": "17O", "quadrupole_coupling_size_MHz": 5.76, "highest_NQR_line_MHz": 1.64}, "O4": {"Vzz_1e21_V_per_m2": -10.1, "asymmetry": 0.49, "Vzz_axis": "along b", "isotope": "17O", "quadrupole_coupling_size_MHz": 6.22, "highest_NQR_line_MHz": 1.79}, "O5": {"Vzz_1e21_V_per_m2": 7.42, "asymmetry": 0.72, "Vzz_axis": "towards a neighbouring P", "isotope": "17O", "quadrupole_coupling_size_MHz": 4.59, "highest_NQR_line_MHz": 1.27}, "O6": {"Vzz_1e21_V_per_m2": 9.14, "asymmetry": 0.43, "Vzz_axis": "at 15° to its shortest bond (to P)", "isotope": "17O", "quadrupole_coupling_size_MHz": 5.66, "highest_NQR_line_MHz": 1.64}, "O7": {"Vzz_1e21_V_per_m2": 9.36, "asymmetry": 0.84, "Vzz_axis": "at 20° to its shortest bond (to P)", "isotope": "17O", "quadrupole_coupling_size_MHz": 5.79, "highest_NQR_line_MHz": 1.57}}}, "structure": {"cell": {"a": 13.634, "b": 6.451, "c": 7.208}, "sites": [["Ca", "4c", 0.2109, 0.25, 0.1185], ["Ni", "4a", 0, 0, 0], ["Ni", "4c", 0.1181, 0.25, 0.6565], ["P", "4c", 0.303, 0.25, 0.5947], ["P", "4c", 0.4382, 0.25, 0.1337], ["O", "4c", -0.0058, 0.25, 0.548], ["O", "4c", 0.0548, 0.25, 0.8819], ["O", "4c", 0.2176, 0.25, 0.452], ["O", "4c", 0.2435, 0.25, 0.779], ["O", "4c", 0.5068, 0.25, 0.304], ["O", "8d", 0.1339, 0.557, 0.0804], ["O", "8d", 0.1333, 0.5643, 0.6445]], "relaxed_in": "r²SCAN+U (U = 2.4 eV on Ni)", "starting_structure": "a calculated one from the Materials Project"}, "ground_state": {"method": "r²SCAN+U", "program": "our DFT code", "energy_above_hull_meV_per_atom": 85, "magnetic_order": "ferromagnetic", "kind_of_order_is_decided_in_this_method": false}, "notes_on_the_results": {"notes": ["By Löwdin's projections, O1's p orbital along the axis of Vzz holds 1.52 electrons, and the two across it 1.79 each on average; O2's p orbital along the axis of Vzz holds 1.91 electrons, and the two across it 1.50 each on average; O4's p orbital along the axis of Vzz holds 1.83 electrons, and the two across it 1.60 each on average. These counts move charge from anions to cations, so they compare only between sites with like neighbours, and to about 0.03 electron. In our tests such counts followed large changes of a gradient, but not always those of about 10%.", "The gradient at Ni1 and Ni2 is less sure than the known error says. In our repeats of gradients over 0.3 × 10²¹ V/m² that passed our other checks, our DFT code's and VASP's sizes differed by over a quarter at 17 of 48 sites of Ni and 12 of 44 of Ir, against 4% of all others.", "At Ca, Ni1, Ni2, P1 and P2, a coarser mesh of k-points may change the gradient by up to a quarter, or by 0.04 × 10²¹ V/m² where it is small.", "Where the asymmetry is near 1, Vzz's sign and axis say little.", "The remaining notes are on the crystal's structure and ground state.", "The magnetic order is undecided, since the lowest states are too close to rank with confidence.", "The electrons with a U may settle in several states, and this is the lowest that a search found in this cell.", "The ground state's Fermi level lies about 1.2 eV below a gap of about 1.2 eV, with 8 holes between them for every 56 atoms.", "The crystal comes out as a metal with its U, which suits insulators: a U favours moments, and an order of charges or orbitals that would open a gap can be missed."]}, "run_times": {"this_property": ["Our DFT code, r²SCAN+U single point with electric field gradients, 2 runs (56 atoms, spin-polarised): 2.9 min (168 k-points) and 3.1 min (100 k-points) on 16 vCPUs.", "Our DFT code, r²SCAN+U single point (56 atoms, 144 k-points, spin-polarised): 7.2 min on 16 vCPUs (Intel Xeon).", "Together these used 3.5 vCPU-hours."]}}